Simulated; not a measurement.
{"guest": "S", "face": "RuAl(110)", "about": "S in place of Ru, from the face inwards. That bears on whether it gathers at the face of a growing film of RuAl, or is buried in it. The face was cut from the crystal with a = 2.99 Å, with Al and Ru outermost. In r²SCAN+rVV10 a thinner clean slab has a lower magnetic state, which isn't used.", "method": "Plane-wave PAW DFT in VASP 6.6.1, with its usual datasets at 450 eV. rev-vdW-DF2 made the structures, from the proposals of the learned potential PET-MAD. RPBE, BEEF-vdW and r²SCAN+rVV10 are single points on those, with all lengths scaled to each one's own lattice. The face is an ideal one, in a small cell with no other defect, and energies are electronic unless they say otherwise. The slab is Al36Ru36, 10.6 Å thick with its lowest 24 atoms held, in a cell of 0.76 nm² by 24.1 Å. Its k-mesh is 3×3 for structures and 4×4 shifted for energies, which are extrapolated from a Gaussian smearing of 0.2 eV, and have a dipole correction. The slab's runs have no spin, and each state was tested for a magnet from one start in rev-vdW-DF2. Against rev-vdW-DF2's, lengths are +1.0% in RPBE, +0.6% in BEEF-vdW, -0.4% in r²SCAN+rVV10. The guest is counted from H2S less H2, in the gas, and the atom that it replaces from solid Ru, which needn't be in equilibrium with this compound.", "search": "One Ru atom was replaced in each of 3 of its planes. At each site, PET-MAD relaxed 32 starts up to 1.5 Å off the site, and DFT the lowest one or two that stayed within 2.4 Å of it and left the other atoms on theirs. Any structure in which whole planes of the film had slid was set aside, even if lower, since these values are for the unfaulted film. The guest may be lower between the atoms, on top of the face, or where a neighbour has filled the site, none of which is sought here, and nor is any barrier.", "known_errors": ["Our check against measurements, mostly quoted ones, had only lone atoms in pure metals, with no halogen and only two on a lattice site. It added the interstitials' zero-point energies. For the deepest H's energy against the enthalpy of solution in the bulk, in 14 cases (H), rev-vdW-DF2 was off by a mean 0.11 eV (24% of their mean size), and by 21% in the changes between them, which met our mark. The first figure is 42% in RPBE, 52% in BEEF-vdW and 23% in r²SCAN+rVV10. For the face's state against the deepest, beside the enthalpy of segregation, in 15 cases (C, S, Si and H), rev-vdW-DF2 was off by a mean 0.29 eV (23% of their mean size), and by 56% in the changes between them, which missed our mark. The first figure is 25% in RPBE, 25% in BEEF-vdW and 30% in r²SCAN+rVV10. Those on a lattice site were off by 0.70 eV (50%) and 0.75 eV (79%), against measurements that we had marked beforehand as weak.", "In random samples, the differences between a case's states and tops moved by a mean 0.01 eV (1% of their mean size) and at most 0.10 eV, in 174 cases, with two more k-points each way in rev-vdW-DF2. Lone atoms' formation energies then moved by a mean 0.01 eV (1% of their mean size) and at most 0.14 eV, in 171 cases. The Bader charges' grid wasn't tested.", "Our DFT code, a second code with its own datasets, differed on the energies between states and tops by a mean 0.02 eV (1% of their mean size) and at most 0.14 eV, in 122 cases, and in r²SCAN+rVV10 by a mean 0.02 eV (1% of their mean size) and at most 0.15 eV, in 122 cases. It didn't repeat the formation energies.", "On lattice sites, a larger slab moved those differences in rev-vdW-DF2 by a mean 0.11 eV (13% of their mean size) and at most 0.53 eV, in 18 cases, and the formation energies by a mean 0.09 eV (5% of their mean size) and at most 0.59 eV, in 20 cases.", "Between the atoms, a larger slab moved those differences in rev-vdW-DF2 by a mean 0.08 eV (4% of their mean size) and at most 0.37 eV, in 9 cases, and the formation energies by a mean 0.05 eV (4% of their mean size) and at most 0.20 eV, in 9 cases.", "With three times the starts, on the same potential, 1 of 119 states and 1 of 15 tops were new or over 0.05 eV lower."], "sites": [{"site_under_the_outermost_atoms_Å": 0.0, "the_guest_lies": "beside or over the vacancy, rather than in it", "formation_energy_eV": {"rev-vdW-DF2": -1.28, "RPBE": -0.66, "BEEF-vdW": -0.87, "r²SCAN+rVV10": -1.1, "range": "0.62 eV, 63% of their mean size", "signs": "agree"}, "energy_over_that_at_4.2_Å_eV": {"rev-vdW-DF2": -2.51, "RPBE": -2.52, "BEEF-vdW": -2.48, "r²SCAN+rVV10": -2.66, "range": "0.18 eV, 7% of their mean size", "signs": "agree"}, "in_rev-vdW-DF2": {"move_off_the_site_Å": 1.91, "height_over_the_clean_face's_outermost_atoms_Å": 1.33, "nearest_neighbours_Å": {"Ru": [2.3], "Al": [2.41, 2.47]}, "bader_charge_e": -1.07, "largest_move_of_a_film_atom_Å": 0.25, "it_and_its_neighbours_Å": "S 0.00 0.00 1.33; Ru -0.56 1.81 0.02; Al -1.96 -0.54 0.04; Al 1.96 0.79 0.05"}}, {"site_under_the_outermost_atoms_Å": 2.1, "the_guest_lies": "in the site", "formation_energy_eV": {"rev-vdW-DF2": 0.61, "RPBE": 1.39, "BEEF-vdW": 1.18, "r²SCAN+rVV10": 1.1, "range": "0.78 eV, 73% of their mean size", "signs": "agree"}, "energy_over_that_at_4.2_Å_eV": {"rev-vdW-DF2": -0.61, "RPBE": -0.47, "BEEF-vdW": -0.43, "r²SCAN+rVV10": -0.46, "range": "0.18 eV, 37% of their mean size", "signs": "agree"}, "in_rev-vdW-DF2": {"move_off_the_site_Å": 0.78, "height_over_the_clean_face's_outermost_atoms_Å": -1.53, "nearest_neighbours_Å": {"Ru": [2.33, 2.34, 2.41], "Al": [2.53, 2.56, 2.58, 2.83]}, "bader_charge_e": -0.88, "largest_move_of_a_film_atom_Å": 0.71, "it_and_its_neighbours_Å": "S 0.00 0.00 -1.53; Ru -1.86 -0.19 -0.13; Ru 1.58 0.99 -0.12; Ru 0.79 -2.22 -2.03; Al 0.43 -1.28 0.61; Al -1.74 -1.79 -2.13; Al 2.49 -0.27 -2.14; Al -0.73 2.12 0.20"}}, {"site_under_the_outermost_atoms_Å": 4.2, "the_guest_lies": "in the site", "formation_energy_eV": {"rev-vdW-DF2": 1.23, "RPBE": 1.86, "BEEF-vdW": 1.61, "r²SCAN+rVV10": 1.56, "range": "0.63 eV, 40% of their mean size", "signs": "agree"}, "in_rev-vdW-DF2": {"move_off_the_site_Å": 0.66, "height_over_the_clean_face's_outermost_atoms_Å": -3.69, "nearest_neighbours_Å": {"Al": [2.35, 2.59, 2.61, 2.63], "Ru": [2.52, 2.52, 2.52]}, "bader_charge_e": -1.1, "largest_move_of_a_film_atom_Å": 0.43, "it_and_its_neighbours_Å": "S 0.00 0.00 -3.69; Al 0.44 -1.27 -1.76; Ru -1.97 -0.34 -2.15; Ru 0.83 -2.34 -4.12; Ru 1.75 0.96 -2.15; Al -1.70 -1.89 -4.22; Al 2.53 -0.38 -4.23; Al -0.67 1.90 -2.00"}}], "doubts": ["Some of these results are doubtful; see the notes after them."], "notes_on_the_results": {"doubts": ["The state at 0.0 Å isn't the lowest that was found. A structure with the guest over 2.4 Å from the site lies 0.24 eV lower, in rev-vdW-DF2 on the structures' mesh, and such structures weren't sought for themselves."]}, "run_times": ["rev-vdW-DF2 single points on a crystal at several volumes in VASP, 2 runs (2 atoms): 370 to 379 s each on 16 vCPUs (AMD EPYC).", "RPBE single points on a crystal at several volumes in VASP, 2 runs (2 atoms): 29 to 45 s each on 16 vCPUs (AMD EPYC).", "BEEF-vdW single points on a crystal at several volumes in VASP, 2 runs (2 atoms): 378 to 384 s each on 16 vCPUs (AMD EPYC).", "r²SCAN+rVV10 single points on a crystal at several volumes in VASP, 2 runs (2 atoms): 96 to 132 s each on 16 vCPUs (AMD EPYC).", "a search with the learned potential PET-MAD, 4 runs (72 atoms): 50 to 101 s each on 16 vCPUs (AMD EPYC).", "rev-vdW-DF2 relaxation of a slab in VASP, with the learned potential PET-MAD choosing the steps, 7 runs (72 atoms): 670 to 1,481 s each on 16 vCPUs (AMD EPYC, Intel Xeon).", "rev-vdW-DF2 single point on a slab in VASP, with Bader's charges by critic2, 4 runs (72 atoms): 677 to 793 s each on 16 vCPUs (AMD EPYC, Intel Xeon).", "RPBE, BEEF-vdW and r²SCAN+rVV10 single points on a slab in VASP, 4 runs (72 atoms): 2,503 to 3,871 s each on 16 vCPUs (AMD EPYC, Intel Xeon).", "rev-vdW-DF2 test for spin in VASP, 4 runs (72 atoms): 1,352 to 2,730 s each on 16 vCPUs (AMD EPYC, Intel Xeon).", "rev-vdW-DF2 relaxation of a molecule, and its single points in four functionals, in VASP, 2 runs (2 to 3 atoms): 132 to 206 s each on 16 vCPUs (AMD EPYC)."]}